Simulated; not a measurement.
{"property": "core-level binding energies and their shifts (XPS)", "surface": "Ge(100)-(2×1), with one OH and one H on each dimer, and every OH on the same side of the row", "species": "HfCl4 (hafnium tetrachloride), adsorbed whole. Its Hf is bonded to 2 O of the surface.", "structure_from": "r²SCAN+rVV10 in our DFT code relaxed it, after a search with a learned potential. It's the lowest structure found in which the adsorbate stays whole, but the search also met a lower product of a reaction. In that functional it lies at -1.66 eV from the clean slab and the free adsorbate.", "series": ["Core levels after adsorption of compounds of Hf on Ge(100)-(2×1), with one OH and one H on each dimer, and every OH on the same side of the row, changing the ligands", "Core levels after adsorption of the compounds MCl4 on Ge(100)-(2×1), with one OH and one H on each dimer, and every OH on the same side of the row, changing the central atom M", "Core levels after adsorption of HfCl4 on the hydroxylated (100) faces of Si and Ge, changing the share of Ge", "Core levels after adsorption of HfCl4 on Ge(100), changing how the surface is ended"], "slab": "The slab was cut from the bulk crystal, with 7 atomic layers and an H-capped back. The lowest 2 layers and their H are held. The best arrangements from annealing with the learned potential PET-MAD-S were at most 0.01 eV lower in DFT. Here its cell has 56 Ge, 24 H, 4 O, Hf and 4 Cl in all, on 1.28 nm², which makes 0.78 of the added species per nm².", "definition": "A binding energy is the energy that takes one electron out of that atom's core shell, with the other electrons relaxed and the nuclei held, as in the main line of an X-ray photoelectron spectrum (XPS). It counts from the clean face's vacuum level, with the substrate's own lines held where they are on the clean face, as spectra are aligned in practice. A measured spectrum counts from the sample's Fermi level, and so lies several eV lower, so it's the distances between the lines here, the substrate's included, that compare with one. A shift is this line less the other, so that a positive one is a higher binding energy. Its initial-state part is the change in the depth of the shell's Kohn–Sham level without a hole, and its final-state part is the rest, which is negative where the hole is better screened. Satellites, multiplets and vibrations are left out.", "method": "Plane-wave PAW DFT in VASP 6.6.1, in r²SCAN, HSE06 and PBEsol, all on that one structure, with a cutoff of 450 eV, real-space projectors, Gaussian smearing of 0.05 eV, a shifted 2×2 mesh, and the Coulomb kernel cut off across the vacuum. The PAW files are Ge_d, H, O, Hf_sv_GW and Cl_GW. Each energy is the difference of two self-consistent total energies, with and without the hole (ΔSCF). The hole is spherical and has no spin, and the rest of the core is frozen. The runs have no spin. The electron leaves the slab. Our own classical correction turns the thin slab, with a hole in every cell, into a thick solid with one hole. It treats the hole as a charge in a layered dielectric (after Komsa and Pasquarello, Phys. Rev. Lett. 110, 095505, 2013), whose permittivity is the slab's own answer to a field in r²SCAN. With a hole the bands' fillings are held, with few or no empty bands, so VASP's warnings of too few bands and of their order are expected. The energy is minimised until a step gains under 3 meV, or for at most 16 steps (twice, if those still gain over 30), in PBEsol from the ground state's orbitals, and then in each other functional from the last one's. That aims at the state which grows out of the ground state, though where the hole pulls an empty level down, electrons can drift into it. Ge's 3d shell is in the valence, so a hole in its 3p shell stands in for one in 3d. HSE06 took one point of that mesh, plus r²SCAN's change from there to the whole mesh. Charges are Bader's, from critic2, and count the hole's own. They're only a rough guide to a shift, since a hole makes its atom's basin swell, and the border between two atoms of one element moves easily. So a species' gain of Bader electrons overstates what the hole draws from the slab, most of all where its atom is bonded to the surface. A bond here is a distance within about 0.4 Å of the sum of two covalent radii.", "scale": "The calculation gives only differences, so each functional is made to match one measured line of each element, which no shift depends on: Hf 4f7/2 at 14.2 eV from the Fermi level in hafnium (as given by the X-Ray Data Booklet), with HSE06 made to match r²SCAN on HfCl4 gas instead; Cl 2p3/2 at 207.39 eV in HCl gas (as given by Beach, 1985); O 1s at 539.9 eV in H2O gas (as given by Ozaki et al., 2016); Ge 3d5/2 at 36.85 eV in GeH4 gas (our estimate from the unresolved doublet's 36.9 eV in Perry and Jolly, 1973, on a later calibration). ", "known_errors": "Our lab check was on bare and ended faces of Si, Ge, diamond and SiC, small organic molecules on Si and Ge, and bare III–V faces. r²SCAN missed 31 measured shifts between two lines of one element in one sample by 0.12 eV on average, or 25% of their mean size (HSE06 by 0.12 eV and PBEsol by 0.14 eV), and by 0.6 at most, and had the right sign in 24 of the 25 of 0.2 eV or more. It missed 6 distances between lines of unlike elements by 0.17 eV on average, or 0.06% (HSE06 by 0.16 eV and PBEsol by 0.24 eV), and by 0.3 at most. In a change of those from one species or surface to another it missed by 0.23 eV, or 25% of the changes' mean size. That met our own marks. It had no case like this one, with such a species on this sort of substrate, so these values' errors may be larger. A transition metal's own line in a compound is less sure: r²SCAN missed 6 measured shifts of Ti, Cr, Fe and Co between gases by 0.45 eV on average, or 18% (HSE06 by 0.30 eV). The scale of Hf is set in a metallic crystal, and carries over to other materials less well. On such scales r²SCAN's binding energies of gases were off from measurements by -0.1 to +0.1 eV for Sn, -1.2 to -0.3 eV for Ti, -1.1 to -0.3 eV for Cr, +0.3 to +0.4 eV for Fe and +0.2 to +0.9 eV for Co (at most 0.3%), and no other element was tested. A distance between such a line and another element's has that error too, and shifts between like compounds should be surer. On the molecules by which we chose the PAW files, r²SCAN's shifts differed on average from those of all-electron PySCF, whose whole core relaxes, by 0.04 eV for Hf (2%; 3 molecules; 0.25 eV in the final-state part alone), 0.09 eV for Cl (3%; 7 molecules; 0.03 eV in the final-state part alone), 0.03 eV for O (2%; 8 molecules; 0.05 eV in the final-state part alone) and 0.04 eV for Ge (1%; 5 molecules; 0.10 eV in the final-state part alone). In tests on a few insulators and semiconductors, a line moved by 0.03 eV on average and 0.16 at most with the holes twice as far apart, at the same coverage (21 holes, in PBEsol); by 0.03 eV on average and 0.10 at most with a thicker slab (9 holes, in PBEsol); by 0.01 eV on average and 0.08 at most with a finer k-mesh (15 holes, in PBEsol); by 0.03 eV on average and 0.13 at most with a cutoff of 600 eV and exact projectors (9 holes, in r²SCAN). No shift of a surface species from a free molecule was checked against measurements, and such a one also has the error of the face's vacuum level. The lines are for this coverage, and include the field of the species in the other cells. In three PBEsol tests outside metals, a quarter of the coverage moved a line by 0.14 to 0.37 eV, or 14 to 27% of the species' change to the vacuum level. A line also depends on its structure: bonds 0.02 Å shorter moved one molecule's Hf 4f by 0.22 eV.", "substrate": {"about": "Its own lines are of a hole on one atom near the clean slab's middle, which is only 6 Å under its outermost atoms, moved by their initial-state shifts to the mean of that element's atoms there.", "binding_energy_eV": {"Ge 3d5/2": {"r²SCAN": 33.84, "HSE06": 33.95, "PBEsol": 33.87}}, "standard_deviation_of_those_atoms'_levels_in_r²SCAN_eV": {"Ge": 0.11}, "electronic_permittivity_in_the_slab's_middle_in_r²SCAN": 13.5, "change_of_the_vacuum_level_from_the_clean_face's_in_r²SCAN_eV": 1.18}, "lines": [{"line": "Hf 4f7/2", "atom": "Hf1", "which_is": "Hf in HfCl4, bonded to 4 Cl, and to 2 O of the surface", "atoms_like_it_with_itself": 1, "bond_lengths_ang": {"Cl": [2.34, 2.36, 2.4, 2.43], "surface O": [2.26, 2.29]}, "height_over_the_clean_face's_outermost_heavy_atom_ang": 1.4, "doubt": "Its energy was slow to settle, probably as electrons drifted into a level that the hole pulls down. So every functional's value may include some or all of that transfer, and a measured line may be split, or lie higher. ", "binding_energy_eV": {"r²SCAN": 21.59, "HSE06": 21.61, "PBEsol": 21.15}, "shifts": [{"from": "free HfCl4's Hf bonded to 4 Cl", "eV": {"r²SCAN": -2.68, "HSE06": -2.66, "PBEsol": -2.73}, "initial-state_part_in_r²SCAN_eV": -1.17, "final-state_part_in_r²SCAN_eV": -1.51}], "in_r²SCAN": {"bader_charge_without_and_with_the_hole_e": [2.46, 2.47], "species'_gain_of_bader_electrons_with_the_hole": 0.26, "correction_for_the_hole's_images_already_included_eV": 2.93}}, {"line": "Cl 2p3/2", "atom": "Cl2", "which_is": "Cl in HfCl4, bonded to Hf", "atoms_like_it_with_itself": 4, "bond_lengths_ang": {"Hf": [2.4]}, "height_over_the_clean_face's_outermost_heavy_atom_ang": 2.3, "binding_energy_eV": {"r²SCAN": 203.03, "HSE06": 203.05, "PBEsol": 203.05}, "shifts": [{"from": "free HfCl4's Cl bonded to Hf", "eV": {"r²SCAN": -3.1, "HSE06": -3.1, "PBEsol": -3.09}, "initial-state_part_in_r²SCAN_eV": -1.76, "final-state_part_in_r²SCAN_eV": -1.34}], "in_r²SCAN": {"bader_charge_without_and_with_the_hole_e": [-0.65, 0.07], "species'_gain_of_bader_electrons_with_the_hole": 0.13, "range_of_the_like_atoms'_initial-state_shifts_from_this_one_eV": [-0.04, 0.28], "correction_for_the_hole's_images_already_included_eV": 3.03}}, {"line": "O 1s", "atom": "O3", "which_is": "surface O bonded to H and Ge, and to Hf of the species", "atoms_like_it_with_itself": 2, "bond_lengths_ang": {"H": [0.97], "Ge": [1.85], "species Hf": [2.29]}, "height_over_the_clean_face's_outermost_heavy_atom_ang": 0.0, "binding_energy_eV": {"r²SCAN": 536.81, "HSE06": 536.81, "PBEsol": 536.75}, "in_r²SCAN": {"bader_charge_without_and_with_the_hole_e": [-1.29, -0.82], "range_of_the_like_atoms'_initial-state_shifts_from_this_one_eV": [0.0, 0.11], "correction_for_the_hole's_images_already_included_eV": 2.65}}], "agreement_of_the_functionals": {"shifts_whose_sign_they_agree_on": 2, "shifts_whose_sign_they_disagree_on": 0, "their_mean_span": "0.05 eV, or 2% of the shifts' mean size"}, "clean_face's_top_atoms'_binding_energies_in_r²SCAN_eV": ["O bonded to H and Ge, 0.0 Å deep: 536.06"], "structure": {"about": "In Å, with z along the outward normal. The atoms with lines are numbered, and the rest of the species and the slab's nearest atoms follow.", "cell_ang": [[11.313, 0.0, 0.0], [0.0, 11.313, 0.0], [0.0, 0.0, 24.0]], "atoms": ["Hf1 0.00 0.00 0.00", "Cl2 1.52 -1.62 0.89", "O3 -0.74 -1.70 -1.36", "Cl -1.99 -0.59 1.12", "Cl 0.57 1.83 1.34", "Cl -0.89 1.32 -1.84", "H -1.38 -2.23 -0.86", "Ge -0.48 -2.28 -3.10", "O 1.83 0.35 -1.28", "H 2.53 -0.12 -0.80", "H -1.29 4.20 -1.54", "H -4.07 1.26 -1.55", "Ge -2.58 2.63 -4.26", "Ge 0.39 -0.39 -4.36", "Ge -1.64 4.50 -3.00", "Ge 1.26 -4.06 -3.03", "Ge 2.30 0.43 -3.10", "H 1.61 -4.38 -1.57"]}, "run_times": ["the ground state of a slab in VASP, in PBEsol and then r²SCAN, with its answer to a field (89 atoms): 1,062 s on 16 vCPUs (AMD EPYC).", "the ground state of a slab in VASP, in PBEsol and then r²SCAN and then HSE06 (89 atoms): 3,476 s on 16 vCPUs (AMD EPYC).", "a core hole of a slab in VASP, in PBEsol and then r²SCAN, 3 runs (89 atoms): 640 to 826 s each on 16 vCPUs (AMD EPYC).", "a core hole of a slab in VASP, in PBEsol and then r²SCAN and then HSE06, 3 runs (89 atoms): 1,960 to 2,331 s each on 16 vCPUs (AMD EPYC)."]}